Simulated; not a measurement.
{"formula": "Cs4Sn3Br10", "space_group": "I4/mmm", "property": "band gap", "method": {"name": "HSE06, without phonons or spin–orbit coupling, but for the values that name the coupling", "program": "dft", "known_error": "In our tests on 31 oxides and halides of Zn, Cd, Ga, In, Ge, Sn or Sb, HSE06's gap was nearly always narrower than the measured one, by 0.55 eV on average."}, "notes": ["The change that spin–orbit coupling makes to the gap is from HSE06 made self-consistent with it.", "If this is a halide perovskite, its gap with the coupling is far too narrow: in our tests by 0.5 eV with germanium, and in static cubic cells by 1.1 to 2.1 with tin and 1.5 with lead.", "Coordinates of k are in the reciprocal axes of the conventional cell."], "values": {"band_gap_eV": 1.13, "gap_type": "direct", "valence_top_at": "zone-boundary point k = (0.5, 0.5, 0)", "conduction_bottom_at": "zone-boundary point k = (0.5, 0.5, 0)", "least_direct_gap_eV": 1.13, "band_gap_with_spin_orbit_eV": 0.89, "least_direct_gap_with_spin_orbit_eV": 0.89}, "structure": {"cell": {"a": 5.769, "c": 40.776}, "sites": [["Cs", "4e", 0, 0, 0.3008], ["Cs", "4e", 0, 0, 0.4317], ["Sn", "2a", 0, 0, 0], ["Sn", "4e", 0, 0, 0.1432], ["Br", "4c", 0, 0.5, 0], ["Br", "4e", 0, 0, 0.0709], ["Br", "4e", 0, 0, 0.2138], ["Br", "8g", 0, 0.5, 0.1396]], "relaxed_in": "r²SCAN+rVV10", "starting_structure": "a calculated one from the Alexandria database"}, "ground_state": {"method": "r²SCAN+rVV10", "program": "dft", "energy_above_hull_meV_per_atom": 7, "band_gap_eV": 0.87, "band_gap_with_spin_orbit_eV": 0.64, "magnetic_order": "none"}, "run_times": {"this_property": ["HSE06 single point with band energies (17 atoms, 25 k-points, bands at 2 k-points): 22 s on 32 vCPUs (AMD EPYC).", "HSE06 single point with band energies (17 atoms, 9 k-points, bands at 1 k-point): 9 s on 16 vCPUs (AMD EPYC).", "HSE06+SOC single point with band energies (17 atoms, 9 k-points, bands at 1 k-point): 40 s on 32 vCPUs (Intel Xeon).", "Together these used 35 vCPU-minutes."]}}